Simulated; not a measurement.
{"formula": "CuSiP2", "space_group": "I-42d", "property": "electric field gradients and quadrupole couplings", "method": {"name": "r²SCAN", "program": "dft", "known_error": "In our tests on 74 crystals, 83 quadrupole couplings of various elements lay typically 10% from the measured ones, and within 25% four times in five, though small ones can be far off."}, "notes": ["The gradients are for atoms at rest. Vzz is the tensor's principal value of largest size. A coupling is the size of eQVzz/h, for the isotope's tabulated quadrupole moment Q (Stone, IAEA, INDC(NDS)-0833, 2021)."], "caution": "Some of these results are doubtful; see the notes after them.", "values": {"sites": {"Cu": {"Vzz_1e21_V_per_m2": 0.33, "asymmetry": 0.0, "Vzz_axis": "along c", "isotope": "63Cu", "quadrupole_coupling_size_MHz": 1.77, "highest_NQR_line_MHz": 0.886}, "Si": {"Vzz_1e21_V_per_m2": 0.07, "asymmetry": 0.0}, "P": {"Vzz_1e21_V_per_m2": 3.96, "asymmetry": 0.84}}}, "structure": {"cell": {"a": 5.259, "c": 10.255}, "sites": [["Cu", "4a", 0, 0, 0], ["Si", "4b", 0, 0, 0.5], ["P", "8d", 0.2485, 0.25, 0.125]], "relaxed_in": "r²SCAN", "starting_structure": "a calculated one from the Alexandria database"}, "ground_state": {"method": "r²SCAN", "program": "dft", "energy_above_hull_meV_per_atom": 68, "magnetic_order": "none"}, "notes_on_the_results": {"notes": ["By Löwdin's projections, Cu's d orbitals hold 9.63 electrons, and dxy + dx²−y² − (dxz + dyz)/2 − dz² is −0.03, with z along the axis of Vzz. These counts move charge from anions to cations, so they compare only between sites with like neighbours, and to about 0.03 electron. A positive imbalance makes Vzz more positive, but uneven p orbitals, which aren't counted, often outweigh it.", "At Si and P, a coarser mesh of k-points may change the gradient by up to a quarter, or by 0.04 × 10²¹ V/m² where it is small.", "Where the asymmetry is near 1, Vzz's sign and axis say little."]}, "run_times": {"this_property": ["r²SCAN single point with electric field gradients (8 atoms, 3,200 k-points): 14 s on 16 vCPUs (AMD EPYC).", "r²SCAN single point with electric field gradients (8 atoms, 1,600 k-points): 29 s on 4 vCPUs (Intel Xeon).", "r²SCAN single point (8 atoms, 600 k-points): 18 s on 4 vCPUs (AMD EPYC).", "Together these used 6.9 vCPU-minutes."]}}